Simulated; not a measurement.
{"formula": "BaPdAgAu", "space_group": "R3m", "property": "Bader charges", "method": {"name": "r²SCAN, with Bader's analysis of the density", "program": "our DFT code", "known_error": "In our tests on over 100 crystals, our DFT code's and VASP's mean charges of an element differed by 0.01 e in the median, and by about 0.3 e at most, in perchlorates, where our DFT code's match a calculation with all the electrons."}, "notes": ["A Bader charge is not an oxidation state: in a salt it's usually smaller, and in an alloy it also counts how the atoms share the space.", "Our own script averages the atoms' charges, and gives any maximum of the density on a bond between two like atoms of a non-metal or metalloid to those atoms.", "Electrons between the atoms, as in an electride, count as an atom's unless the density has a maximum there.", "The values leave out spin–orbit coupling."], "values": {"mean_charges_e": {"Ba": 1.33, "Pd": -0.51, "Ag": -0.13, "Au": -0.69}, "mean_basin_volumes_Å3": {"Ba": 28.6, "Pd": 24.2, "Ag": 23.2, "Au": 27.1}}, "structure": {"cell": {"a": 4.709, "c": 16.111}, "sites": [["Ba", "3a", 0, 0, 0], ["Pd", "3a", 0, 0, 0.1912], ["Ag", "3a", 0, 0, 0.502], ["Au", "3a", 0, 0, 0.8025]], "relaxed_in": "r²SCAN", "starting_structure": "a calculated one from the Alexandria database"}, "ground_state": {"method": "r²SCAN", "program": "our DFT code", "energy_above_hull_meV_per_atom": 90, "magnetic_order": "none"}, "run_times": {"this_property": ["Our DFT code, r²SCAN single point with Bader charges (4 atoms, 1,960 k-points): 25 s on 4 vCPUs (AMD EPYC)."]}}